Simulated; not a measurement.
{"formula": "AgPS2", "space_group": "C2/c", "property": "refractive index and optical absorption", "method": {"name": "r²SCAN by independent particles, moved to HSE06's gap, without excitons, local fields, phonons or spin–orbit coupling", "program": "dft", "known_error": "In our tests on 54 crystals with direct gaps over 1.2 eV, it missed the refractive index measured below the gap by 3% on average, while Abbe numbers were about a quarter too high, and absorption near the edge was often only half the measured."}, "notes": ["The onsets share the error of HSE06's gap. In our tests on 80 compounds of Cu or Ag, HSE06 missed the measured gap by 0.35 eV on average, and was usually too narrow.", "Coordinates of k are in the reciprocal axes of the conventional cell.", "The remaining notes are on the crystal's structure and ground state.", "r²SCAN puts Cu's and Ag's filled d levels too high, so such a compound's gap is typically 0.6 to 1.1 eV too narrow, and can close."], "structure": {"cell": {"a": 12.59, "b": 4.573, "c": 12.398, "beta": 90.08}, "sites": [["Ag", "4a", 0, 0, 0], ["Ag", "4e", 0, 0.3546, 0.25], ["P", "8f", 0.2238, 0.1403, 0.854], ["S", "8f", 0.0925, 0.3817, 0.9053], ["S", "8f", 0.1649, 0.0282, 0.1996]], "relaxed_in": "r²SCAN", "starting_structure": "a guess, made by putting other elements into another crystal's structure, and relaxing or resizing it with learned potentials"}, "values": {"refractive_index_at_long_wavelengths": 2.57, "electronic_permittivity": 6.59, "refractive_index_at_589_nm": 2.79, "refractive_index_at_589_nm_by_polarisation": {"at 32° from c": 2.66, "along b": 2.81, "at 32° from a": 2.91}, "birefringence_at_long_wavelengths": 0.227, "birefringence_at_589_nm": 0.244, "abbe_number": null, "onset_of_direct_absorption_at_1_per_μm_eV": 2.6, "onset_above_band_gap_eV": 0.25, "onset_of_direct_absorption_at_10_per_μm_eV": 2.86, "direct_absorption_at_589_nm_per_μm": 0, "efficiency_of_an_ideal_solar_cell_0.5_μm_thick_by_direct_absorption_percent": 9.4}, "ground_state": {"method": "r²SCAN", "program": "dft", "energy_above_hull_meV_per_atom": 80, "magnetic_order": "none"}, "notes_on_the_results": {"notes": ["Every transition is moved up by 0.65 eV, which makes the least direct gap 2.59 eV, as in HSE06. The band gap in HSE06 is 2.35 eV, and without phonons nothing is absorbed between the two.", "The transition across r²SCAN's least direct gap, at a point near k = (0.25, 0, 0.25), is weak: its Kane energy 2|p|²/m is 0.22 eV, as a mean over polarisations. The first transition at that point whose mean Kane energy is 1 eV or more lies 1.96 eV higher.", "Some polarisation reaches 1 per μm at 2.59 eV, and at 2.74 eV all of them do, a spread of 0.14 eV. The first polarisation lies at 24° from c and the last at 34° from a, 80° apart.", "Up to 10 eV, the mean ε₂, smoothed by 0.1 eV, has peaks of 8.4 at 5.4 eV and 6.9 at 8.9 eV.", "The mean index rises by 0.3209 from 656 to 486 nm, for an Abbe number of 5.6, which doesn't count, since the crystal absorbs at or near those wavelengths.", "Sunlight (AM1.5G) offers 8.2 mA/cm² above the band gap of 2.35 eV, of which a film 500 nm thick on a mirror, with no reflection at its front, absorbs 5.0 by direct transitions. With only the radiative loss of a perfect absorber with that gap, a film's efficiency would be 9.4%.", "The remaining notes are on the crystal's structure and ground state.", "Another structure of this formula, one built by analogy with a form of AgAsS₂, in space group R-3, lies 12 meV per atom below the crystal."]}, "run_times": {"this_property": ["HSE06 single point with band energies (16 atoms, 24 k-points, bands at 7 k-points): 31 s on 16 vCPUs (AMD EPYC).", "r²SCAN single point with independent-particle optics, 2 runs (16 atoms, 48 k-points): 23 s (1 k-point for the optics, 27 empty bands) and 9.4 min (67 empty bands, k·p interpolation between the k-points) on 4 vCPUs (AMD EPYC).", "Together these used 47 vCPU-minutes."]}}